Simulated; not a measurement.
{"formula": "MgCrO3", "space_group": "Pnma", "property": "band gap", "method": {"name": "HSE06, without phonons or spin–orbit coupling", "program": "dft", "known_error": "In our tests on 44 magnetic insulators of 3d metals, HSE06 missed the measured gap, mostly an edge of absorption, by 0.7 eV on average, and was usually too wide."}, "notes": ["The least direct gap is taken within one spin.", "HSE06's band edges were sought on its k-mesh, at points where the ground state's bands lie at or near their edges, and where its own levels pointed to a narrower gap. So a place that symmetry doesn't fix is usually taken from those bands, and is only rough.", "HSE06 can hold up moments and open a false gap in a compound that is really a metal, as many with one d electron or a mixed valence are.", "Coordinates of k are in the reciprocal axes of the conventional cell.", "The remaining notes are on the crystal's structure and ground state.", "r²SCAN+U can choose the wrong magnetic order, or give one to a crystal that really has none."], "values": {"band_gap_eV": 1.67, "gap_type": "indirect", "valence_top_at": "zone-boundary point k = (0, 0, 0.5)", "conduction_bottom_at": "Γ", "least_direct_gap_eV": 1.82, "least_direct_gap_at": "near k = (0, 0, 0.33)", "sizes_of_the_largest_moments_within_atomic_spheres_μB": {"Cr": 1.73}}, "structure": {"cell": {"a": 5.127, "b": 7.286, "c": 4.963}, "sites": [["Mg", "4c", 0.0583, 0.25, 0.4915], ["Cr", "4a", 0, 0, 0], ["O", "4c", 0.4444, 0.25, 0.6218], ["O", "8d", 0.1906, 0.5637, 0.6789]], "relaxed_in": "r²SCAN+U (U = 1 eV on Cr)", "starting_structure": "a calculated one from the Materials Project"}, "ground_state": {"method": "r²SCAN+U", "program": "dft", "energy_above_hull_meV_per_atom": 118, "band_gap_eV": 0.35, "magnetic_order": "ferromagnetic"}, "notes_on_the_results": {"notes": ["Both edges belong to the majority spin.", "The remaining notes are on the crystal's structure and ground state.", "Another structure of this formula, one built by analogy with a form of MgMnO₃, in space group P-1, lies 49 meV per atom below the crystal."]}, "run_times": {"this_property": ["HSE06 single point with band energies (20 atoms, 54 k-points, bands at 10 k-points, spin-polarised): 55 s on 16 vCPUs (AMD EPYC)."]}}